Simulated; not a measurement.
{"formula": "NaBi5Ta4O18", "space_group": "Cm", "property": "relaxed structure and formation energy", "method": {"name": "r²SCAN", "program": "dft", "known_error": "On oxides and halides in our tests, it missed measured formation enthalpies by 0.07 eV per atom and volumes by 1% on average. Its competing phases and elements may have used any of our builds. Put on one zero, their energies agreed within 0.13 meV per atom in nine of ten, but about one magnetic run in fifty ended in another state."}, "notes": ["A learned potential took the relaxation's first steps, and DFT finished it. No distortion of lower symmetry was looked for, except any that an order of spins or orbitals brings, so the crystal may be unstable against one.", "The values with spin–orbit coupling rest on a further run, with no atom moved. All the others leave it out. In our tests on four compounds of Pb, formation energies lay 0.12 eV per atom below measured enthalpies on average without the coupling, and 0.03 below with it.", "The hull is built from a list of measured and predicted phases of these elements, in the same method. Most of those were relaxed by a learned potential and then loosely by DFT, which in a few left the potential's cell as it was.", "In our tests the cohesive energies of 22 transition metals missed by 0.4 eV per atom on average, and a compound carries its elements' errors in proportion.", "Without spin–orbit coupling, which lowers free atoms of Tl, Pb, Bi and Po, the cohesive energy is too high.", "A label such as Bi1 counts that element's sites, in the structure's order.", "The formation energy is relative to bcc Na, rhombohedral Bi, bcc Ta and O₂ molecules.", "Our list of phases has no other structure of this formula, so none was compared.", "The relaxed crystal is itself among the listed phases, one from the Materials Project.", "With spin–orbit coupling a gap in r²SCAN is usually too narrow, so it needn't be nearer the real one than the gap without."], "values": {"formation_energy_eV_per_atom": -2.313, "energy_above_hull_meV_per_atom": 0, "cohesive_energy_eV_per_atom": 5.72, "band_gap_eV": 3.42, "gap_is_direct": false, "least_direct_gap_eV": 3.53, "density_g_per_cm3": 9.12, "volume_Å3_per_atom": 13.53, "magnetic_order": "none", "formation_energy_with_spin_orbit_eV_per_atom": -2.225, "band_gap_with_spin_orbit_eV": 3.08, "least_direct_gap_with_spin_orbit_eV": 3.23, "dimensions_of_bonding": 3, "is_polar": true, "nearest_neighbours_Å": {"Ta–O": 1.87, "Bi–O": 2.17, "Na–O": 2.44}, "neighbours": {"Na": "10 O (8 at 2.44 to 2.69 and 2 at 3.08 to 3.11 Å) [2 more O at 3.31 Å]", "Bi1": "8 O at 2.23 to 2.65 Å", "Bi2 and Bi3": "6 O at 2.17 to 2.60 Å", "Ta1 and Ta2": "6 O at 1.87 to 2.15 Å [TaO₆ octahedron, uneven bonds, angles 79 to 100°]", "O1": "2 Ta at 2.14 Å, 1 Bi at 2.26 Å and 2 Na at 2.48 and 3.11 Å", "O2": "2 Ta at 2.15 Å, 1 Bi at 2.23 Å and 1 Na at 2.44 Å", "O3 and O10": "1 Ta at 1.87 to 1.88 Å and 2 Bi at 2.46 to 2.56 Å", "O4": "2 Ta at 1.90 and 2.04 Å (158° apart) and 1 Na at 2.69 Å", "O5 and O8": "2 Ta at 1.93 to 2.10 Å (151 to 153° apart), 1 Na at 2.46 to 2.58 Å and 1 Bi at 2.58 to 2.65 Å", "O6": "4 Bi (3 at 2.17 to 2.30 and 1 at 2.60 Å)", "O7": "4 Bi (1 at 2.18, 2 at 2.29 and 1 at 2.54 Å)", "O9": "2 Ta at 1.97 and 2.05 Å (153° apart) and 1 Bi at 2.45 Å"}, "shortest_distances_of_other_pairs_Å": {"Bi–Ta": 3.25, "Na–Ta": 3.33, "Bi–Bi": 3.66, "Na–Bi": 3.74, "Ta–Ta": 3.84}, "lowest_mixture_of_other_formulas": [{"formula": "Bi4Ta2O11", "space_group": "P-1", "share_of_atoms": 0.607, "formation_energy_eV_per_atom": -2.099, "structure_is_from": "the Materials Project"}, {"formula": "BiTaO4", "space_group": "Pnna", "share_of_atoms": 0.214, "formation_energy_eV_per_atom": -2.427, "structure_is_from": "the Materials Project"}, {"formula": "NaTaO3", "space_group": "Pnma", "share_of_atoms": 0.179, "formation_energy_eV_per_atom": -2.898, "structure_is_from": "the Materials Project"}], "energy_above_that_mixture_meV_per_atom": -1}, "structure": {"cell": {"a": 5.461, "b": 25.17, "c": 5.511, "beta": 90.11}, "sites": [["Na", "2a", -0.0071, 0, -0.0033], ["Bi", "2a", 0.4833, 0, 0.5235], ["Bi", "4b", 0.0378, 0.3012, 0.5479], ["Bi", "4b", 0.4828, 0.2999, 0.0456], ["Ta", "4b", 0.001, 0.4164, 0.9734], ["Ta", "4b", 0.499, 0.4172, 0.467], ["O", "2a", 0.0787, 0, 0.4396], ["O", "2a", 0.4344, 0, 0.9247], ["O", "4b", 0.0752, 0.344, 0.9467], ["O", "4b", 0.2139, 0.088, 0.1652], ["O", "4b", 0.2223, 0.4341, 0.2345], ["O", "4b", 0.2414, 0.2507, 0.2645], ["O", "4b", 0.2717, 0.2501, 0.7671], ["O", "4b", 0.285, 0.4356, 0.7316], ["O", "4b", 0.3046, 0.0845, 0.6557], ["O", "4b", 0.4345, 0.3439, 0.4617]], "relaxed_in": "r²SCAN", "before_relaxation": {"source": "a calculated one from the Materials Project", "space_group": "Cm", "cell": {"a": 5.503, "b": 25.325, "c": 5.55, "beta": 90.04}, "sites": [["Na", "2a", 0, 0, 0], ["Bi", "2a", 0.4878, 0, 0.5233], ["Bi", "4b", 0.0317, 0.3005, 0.5224], ["Bi", "4b", 0.474, 0.3004, 0.0222], ["Ta", "4b", 0.0005, 0.4161, 0.9739], ["Ta", "4b", 0.4999, 0.4166, 0.467], ["O", "2a", 0.079, 0, 0.4442], ["O", "2a", 0.4376, 0, 0.9276], ["O", "4b", 0.0723, 0.3431, 0.9555], ["O", "4b", 0.2074, 0.0877, 0.1621], ["O", "4b", 0.2139, 0.4338, 0.2429], ["O", "4b", 0.2431, 0.249, 0.2526], ["O", "4b", 0.2617, 0.2489, 0.7527], ["O", "4b", 0.2855, 0.4343, 0.7357], ["O", "4b", 0.3046, 0.0857, 0.6561], ["O", "4b", 0.4346, 0.3431, 0.458]]}}, "notes_on_the_results": {"notes": ["Through its 10 O, Na shares faces with 1 Bi and 4 Ta, edges with 2 Bi and 4 Ta, and corners with 4 Na and 1 Bi. Through its 8 O, Bi1 shares faces with 1 Na and 2 Ta, edges with 2 Na and 4 Ta, and corners with 1 Na and 2 Ta. Through their 6 O, Bi2 and Bi3 each share edges with 6 Bi, and corners with 2 Bi (Bi–O–Bi 115 to 116°) and 2 Ta. Through its 6 O, Ta1 shares faces with 1 Na and 1 Bi, an edge with 1 Na, and corners with 3 Bi and 5 Ta (Ta–O–Ta 151 to 158°). Through its 6 O, Ta2 shares a face with 1 Na, edges with 1 Na and 2 Bi, and corners with 2 Bi and 5 Ta (Ta–O–Ta 151 to 158°).", "No moments survive from a start with parallel spins.", "The band gap is indirect, from the zone-boundary point k = (0.5, 0.5, −0.5) to the zone-boundary point k = (0, 1, 0). The least direct gap lies at the zone-boundary point k = (0, 1, 0). Here k is in the reciprocal axes of the conventional cell.", "Without spin–orbit coupling, a wide gap in r²SCAN of an oxide of Bi is typically within about 10% of the measured edge of absorption."]}, "run_times": {"relaxation_and_ground_state": ["The learned potential PET-MAD, first guess at the structure, which DFT may not use (28 atoms): 21 s on 4 vCPUs (Intel Xeon).", "r²SCAN single point, 3 runs (28 atoms): from 13 s (24 k-points) to 56 s (36 k-points, spin-polarised) on 4 vCPUs, summing to 1.9 min.", "r²SCAN relaxation (28 atoms, 36 k-points, 8 steps): 81 s on 4 vCPUs (Intel Xeon 6975P-C).", "r²SCAN single point with band energies (28 atoms, 36 k-points, bands at 63 k-points): 3 s on one H100 GPU.", "r²SCAN single point with band energies (28 atoms, 36 k-points, bands at 18 k-points): 56 s on 4 vCPUs (Intel Xeon).", "r²SCAN+SOC single point with band energies (28 atoms, 24 k-points, bands at 10 k-points): 42 s on 16 vCPUs (AMD EPYC).", "r²SCAN+SOC single point with band energies (28 atoms, 24 k-points, with a search for the band edges over many further k-points): 5 s on one H100 GPU.", "Together these used 29 vCPU-minutes and 8 s of an H100."]}}